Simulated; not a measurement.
{"formula": "FeGe", "space_group": "P2_13", "property": "surface energy and work function", "of": {"face": "(1 0 0)", "termination": "Ge, with Fe at 0.11 Å beneath it as cut"}, "method": {"name": "r²SCAN on a slab", "program": "dft", "known_error": "In our r²SCAN tests on four faces of Fe and Ni, work functions were 0.25 to 1.0 eV too low, and Fe's mean surface energy matched measurement; other magnets' are untested."}, "notes": ["The slab was started in the crystal's magnetic order, and no other was tried at the face.", "The surface stress is rough: in our test on one face of a metal, it went from 0.8 to 1.9 N/m with the mesh and the thickness.", "The moments are sizes, for each element's outermost atoms, however deep those lie. Each is within a sphere whose radius is about 0.4 of its atom's shortest bond, so a change in that bond at the face changes the value by that alone.", "The cut breaks 36.0 Fe–Ge (2.44 to 2.69 Å) and 18.0 Fe–Fe (2.96 to 2.97 Å) bonds per nm², for the two new faces together.", "The slab is bare and stoichiometric. A learned potential (PET-OMat) chose its cut and starting positions, from which r²SCAN relaxed it. A reconstruction may have been missed, and no other thickness was tried.", "The remaining notes are on the crystal's structure and ground state.", "A real form can lie above another if it is made at high pressure or temperature. DFT can also misrank two forms, as r²SCAN puts rutile above anatase, and hcp Co above bcc.", "r²SCAN puts the magnetic metals Cr, Fe and Co too low in energy beside many of their compounds, so one that has been made can seem unstable, most of all where that element is among its competing phases.", "r²SCAN can give a metal moments that are too large, or that the real one lacks, and can choose the wrong order."], "caution": "The crystal's structure or ground state is in some doubt; see the notes after the results.", "values": {"surface_energy_J_per_m2": 1.31, "work_function_eV": 4.49, "tensile_surface_stress_averaged_over_directions_N_per_m": 3.0, "outer_atoms_move_out_from_slab_middle_A": {"Ge": 0.27}, "moment_within_spheres_of_topmost_atoms_μB": {"Fe": 2.79}, "their_moment_within_spheres_in_the_crystal_μB": {"Fe": 2.26}}, "structure": {"cell": {"a": 4.723}, "sites": [["Fe", "4a", 0.1146, 0.1146, 0.1146], ["Ge", "4a", 0.4074, 0.4074, 0.4074]], "relaxed_in": "r²SCAN", "starting_structure": "a measured one from the Crystallography Open Database", "slab": {"atoms": 24, "thickness_A": 14.2, "surface_cell": {"a": 4.64, "b": 4.78, "gamma": 90.0}}}, "ground_state": {"method": "r²SCAN", "program": "dft", "energy_above_hull_meV_per_atom": 164, "magnetic_order": "antiferromagnetic"}, "notes_on_the_results": {"notes": ["The remaining notes are on the crystal's structure and ground state.", "Another structure of this formula, one from the Materials Project in space group P6/mmm, lies 105 meV per atom below the crystal.", "In its magnetic order, a distortion strains the crystal by up to 1.7% and shifts atoms by up to 0.09 Å, which is averaged out in the structure that is given."]}, "run_times": {"this_property": ["The learned potential PET-OMat, first guess at the structure, which DFT may not use (8 atoms): 10 s on 4 vCPUs (AMD EPYC).", "The learned potential PET-OMat, screening and relaxations of candidate slabs, 4 runs (at most 96 atoms): from 45 s (1 face) to 2.3 min (8 faces) on 16 vCPUs, summing to 6.0 min.", "r²SCAN relaxation in a fixed cell, 4 runs (spin-polarised, cell with vacuum): from 12 min (24 atoms, 64 k-points, 7 steps) to 2.0 h (64 atoms, 24 k-points, 6 steps) on 16 vCPUs (AMD EPYC), summing to 3.8 h.", "r²SCAN single point, 7 runs (spin-polarised): from 3.3 min (8 atoms, 2,160 k-points) to 27 min (16 atoms, 1,080 k-points) on 16 vCPUs (AMD EPYC), summing to 78 min.", "r²SCAN single point (64 atoms, 45 k-points, spin-polarised, cell with vacuum): 38 min on 32 vCPUs (AMD EPYC).", "Together these used 104 vCPU-hours.", "These runs were for 4 cuts of its faces together."]}}